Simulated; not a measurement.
{"formula": "MgIrPdSn", "space_group": "F-43m", "property": "surface energy and work function", "of": {"face": "(1 1 0)", "termination": "MgIrPdSn, with MgIrPdSn at 2.26 Å beneath it as cut"}, "method": {"name": "r²SCAN on a slab", "program": "dft", "known_error": "In our r²SCAN tests, work functions were 0.2 eV too low on average and up to 0.7 (37 faces of 16 crystals), and five elements' mean surface energies within 21% of measurement; compounds' are untested."}, "notes": ["The surface stress is rough: in our test on one face of a metal, it went from 0.8 to 1.9 N/m with the mesh and the thickness.", "The cut breaks 13.9 Ir–Pd (3.19 Å), 13.9 Mg–Sn (3.19 Å), 7.0 Ir–Sn (2.76 Å), 7.0 Mg–Ir (2.76 Å), 7.0 Mg–Pd (2.76 Å) and 7.0 Pd–Sn (2.76 Å) bonds per nm², for the two new faces together.", "The slab is bare and stoichiometric. A learned potential (PET-OMat) chose its cut and starting positions, from which r²SCAN relaxed it. A reconstruction may have been missed, and no other thickness was tried.", "The values leave out spin–orbit coupling."], "values": {"surface_energy_J_per_m2": 1.04, "work_function_eV": 4.37, "tensile_surface_stress_averaged_over_directions_N_per_m": 2.7, "outer_atoms_move_out_from_slab_middle_A": {"Mg": 0.11, "Ir": -0.22, "Pd": -0.17, "Sn": 0.12}}, "structure": {"cell": {"a": 6.378}, "sites": [["Mg", "4a", 0, 0, 0], ["Ir", "4c", 0.25, 0.25, 0.25], ["Pd", "4d", 0.75, 0.75, 0.75], ["Sn", "4b", 0.5, 0.5, 0.5]], "relaxed_in": "r²SCAN", "starting_structure": "a calculated one from the Alexandria database", "slab": {"atoms": 28, "thickness_A": 15.8, "surface_cell": {"a": 4.51, "b": 6.38, "gamma": 90.0}}}, "ground_state": {"method": "r²SCAN", "program": "dft", "energy_above_hull_meV_per_atom": 41, "magnetic_order": "none"}, "run_times": {"this_property": ["The learned potential PET-OMat, first guess at the structure, which DFT may not use (4 atoms): 12 s on 4 vCPUs (AMD EPYC).", "The learned potential PET-OMat, screening and relaxations of candidate slabs, 3 runs (at most 112 atoms): from 29 s (1 face) to 71 s (8 faces) on 16 vCPUs, summing to 2.2 min.", "r²SCAN relaxation in a fixed cell, 4 runs (cell with vacuum, 4 steps): from 21 s (16 atoms, 64 k-points) to 2.0 min (40 atoms, 36 k-points) on 16 vCPUs (Intel Xeon), summing to 5.3 min.", "r²SCAN single point, 3 runs (cell with vacuum): from 98 s (28 atoms, 108 k-points) to 1.8 min (40 atoms, 81 k-points) on 16 vCPUs (Intel Xeon), summing to 5.2 min.", "r²SCAN single point, 5 runs: from 58 s (16 atoms, 144 k-points, cell with vacuum) to 4.3 min (8 atoms, 1,512 k-points) on 4 vCPUs (Intel Xeon), summing to 12 min.", "Together these used 4.2 vCPU-hours.", "These runs were for 4 cuts of its faces together."]}}